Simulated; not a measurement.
{"formula": "Ca2Ni3CuP4", "space_group": "P-4m2", "property": "orbital make-up of the electronic states", "method": {"name": "r²SCAN, with Löwdin's projections of the states", "program": "our DFT code", "known_error": "In our tests on 61 crystals, our DFT code and VASP agreed within 0.05 eV on a centre and 1 point on a share nine times in ten, but another choice of orbitals often changes a share by 10 to 60% of itself, and typically moves a centre by 0.1 eV, or by 0.3 for an early metal's d and 0.7 for a metal's p."}, "notes": ["Our DFT code projects the states on free atoms' orbitals, made orthogonal by Löwdin's method, and our own script averages over energy, so counts and shares are approximate.", "A shell's centre is the mean energy of the middle 80% of its filled states, over all its element's atoms, and its marks are the means around their 10% and 90% points. Its count includes its share of the bonds, so a formally empty shell has one too.", "Energies are from the Fermi level, and states are counted down to −12 eV, or −17 for P 3p. A shell may have gaps between its marks, so its centre is a mean and needn't be a level. Weight in a distant band can pull a mark far out, and the centre too.", "Densities of states are of both spins, and are converged to about 5%, except beside narrow peaks and in dips. Those at the Fermi level are averaged over about 0.1 eV, so beside a steep edge they take in its tail.", "The rest of the states lies in shells that aren't named, such as most elements' outer s, or in no orbital, as between the atoms. Most metals' empty p shells aren't projected on, so their neighbours' counts and shares take in part of that weight.", "The empty d shell of Ca is projected on for the shares, and not for the counts.", "The d shell of Ca is wide enough to take in part of the neighbours' states, so its weight at the Fermi level can be too high."], "structure": {"cell": {"a": 3.963, "c": 9.303}, "sites": [["Ca", "2g", 0, 0.5, 0.2537], ["Ni", "1a", 0, 0, 0], ["Ni", "2g", 0, 0.5, 0.6165], ["Cu", "1b", 0.5, 0.5, 0], ["P", "1c", 0.5, 0.5, 0.5], ["P", "1d", 0, 0, 0.5], ["P", "2g", 0, 0.5, 0.862]], "relaxed_in": "r²SCAN", "starting_structure": "a calculated one from the Alexandria database"}, "values": {"filled_shells": {"Ni 3d": {"electrons_per_atom": 8.9, "centre_eV": -2.42, "lower_mark_eV": -4.5, "upper_mark_eV": -0.9}, "Cu 3d": {"electrons_per_atom": 9.7, "centre_eV": -3.53, "lower_mark_eV": -4.8, "upper_mark_eV": -2.1}, "P 3p": {"electrons_per_atom": 4.1, "centre_eV": -4.22, "lower_mark_eV": -6.8, "upper_mark_eV": -1.0}}, "states_at_the_fermi_level_per_eV_per_atom": 0.34, "mean_states_per_eV_per_atom_in_ranges_from_the_fermi_level": {"−1.5 to 0 eV": 0.65, "−0.3 to 0 eV": 0.47, "0 to 0.3 eV": 0.32, "0 to 1.5 eV": 0.28}, "shares_at_the_fermi_level_percent": {"Ni 3d": 42, "P 3p": 33, "Ca 3d": 9, "Cu 3d": 4, "the rest": 11}, "states_at_the_fermi_level_per_eV_per_atom_of_its_element": {"Ca 3d": 0.15, "Ni 3d": 0.47, "Cu 3d": 0.15, "P 3p": 0.28}}, "ground_state": {"method": "r²SCAN", "program": "our DFT code", "energy_above_hull_meV_per_atom": 33, "magnetic_order": "none"}, "notes_on_the_results": {"notes": ["Within 1.5 eV of the Fermi level the density of states, per eV and atom and averaged over about 0.1 eV, is highest (0.88) at −1.10 eV. Within 1.5 eV of the Fermi level it is lowest (0.12) at the upper end of that range."]}, "run_times": {"this_property": ["Our DFT code, r²SCAN single point with density of states, 2 runs (10 atoms, 324 k-points, 2,023-point k-mesh for the density of states): 23 s each on 16 vCPUs (AMD EPYC).", "Of these, the runs added for the analysis of the shells (methods run: r²SCAN) used 6.1 vCPU-minutes.", "Of these, the runs added for the analysis of the Fermi level (methods run: r²SCAN) used 6.1 vCPU-minutes.", "A calculation may also rest on runs that weren't added for it."]}}